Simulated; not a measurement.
{"series": "on several surfaces: ZrCl₄ dissociates at its bond to Cl", "what_changes": "the surface", "about": "These values are gathered from the members' own records, and the series may have further members that aren't given here. A pair of members is compared in the methods that have both. The methods disagree on it if two put it in opposite orders, each by more than any stated margin, and it's otherwise too close to tell if one is within that margin. Signs are counted likewise. A percentage is null where the mean size is within the margin. Agreement between methods doesn't show that they're right.", "quantities": [{"quantity": "the barrier from the lowest earlier minimum on the surface to the saddle, in eV", "methods_and_checks": [{"for": ["bare Si(100), with buckled dimers (p(2×2))", "bare amorphous InGaZnO₄", "bare anatase TiO₂(101)", "bare wurtzite ZnO(10-10)", "bare α-Al₂O₃(0001)", "bare β-Si₃N₄(0001)"], "about": "Plane-wave PAW DFT on slabs in VASP 6.6.1, with no zero-point terms. A learned potential proposed the structures, r²SCAN+rVV10 converged them, and any other method is a single point on those. This sort of step missed our check against measurements. Against 2 measured activation energies of water's and methanol's sticking on Si(001), with zero-point terms added, r²SCAN+rVV10 was off by 0.45 eV on average (123% of their mean size), and too low in each. On the same structures the error was 0.27 eV (74%) in HSE06-D3(BJ), 0.33 eV (92%) in rev-vdW-DF2, 0.15 eV (40%) in RPBE. An apparent activation energy of sticking is only a rough measure of the saddle's energy from the gas. No precursor was checked. These checks, and any counts of repeated searches, are from calculations in our DFT code, another code. On our DFT code's structures for 81 cases, VASP's barriers and energies differed from that code's by a mean 0.016 eV in r²SCAN+rVV10 (1.4% of their mean size), by 0.009 eV or less in HSE06-D3(BJ) and RPBE (under 1%), and by 0.031 eV in rev-vdW-DF2 (3%). In the 38 quickest of 64 cases that were repeated whole, r²SCAN+rVV10's values differed by a median 0.013 eV (1%). But three of those searches ended with another path or site, and had values up to fourfold, or 1.5 eV, apart. RPBE has no dispersion term, so can put a state that dispersion binds, as it does a large adsorbed molecule, far too high. The methods' agreement is therefore also counted without it."}, {"for": ["bare α-quartz SiO₂(0001), closed by siloxane bridges"], "about": "Plane-wave PAW DFT on slabs in VASP 6.6.1, with no zero-point terms. A learned potential proposed the structures, r²SCAN+rVV10 converged them, and any other method is a single point on those. This sort of step missed our check against measurements. Against 2 measured activation energies of water's and methanol's sticking on Si(001), with zero-point terms added, r²SCAN+rVV10 was off by 0.45 eV on average (123% of their mean size), and too low in each. On the same structures the error was 0.27 eV (74%) in HSE06-D3(BJ), 0.33 eV (92%) in rev-vdW-DF2, 0.15 eV (40%) in RPBE. An apparent activation energy of sticking is only a rough measure of the saddle's energy from the gas. No precursor was checked. These checks, and any counts of repeated searches, are from calculations in our DFT code, another code. On our DFT code's structures for 81 cases, VASP's barriers and energies differed from that code's by a mean 0.016 eV in r²SCAN+rVV10 (1.4% of their mean size), by 0.009 eV or less in HSE06-D3(BJ) and RPBE (under 1%), and by 0.031 eV in rev-vdW-DF2 (3%). In the 38 quickest of 64 cases that were repeated whole, r²SCAN+rVV10's values differed by a median 0.013 eV (1%). But three of those searches ended with another path or site, and had values up to fourfold, or 1.5 eV, apart. RPBE has no dispersion term, so can put a state that dispersion binds, as it does a large adsorbed molecule, far too high. The methods' agreement is therefore also counted without it. A value “on a cluster” is a hybrid's on the slab, corrected to the named method on a cluster that is cut from it, and so isn't independent of that hybrid's."}], "members": [{"member": "bare Si(100), with buckled dimers (p(2×2))", "note": "Only a later part of the step has a saddle."}, {"member": "bare amorphous InGaZnO₄", "note": "It lies at whichever site of one amorphous patch its own search chose, so a difference from another member can be that of their sites.", "r²SCAN+rVV10": 0.44, "HSE06-D3(BJ)": 0.46, "rev-vdW-DF2": 0.42, "RPBE": 0.43}, {"member": "bare anatase TiO₂(101)", "note": "Its own record lists a doubt.", "r²SCAN+rVV10": 0.99, "HSE06-D3(BJ)": 1.01, "rev-vdW-DF2": 0.86, "RPBE": 0.36}, {"member": "bare wurtzite ZnO(10-10)", "r²SCAN+rVV10": 0.4, "HSE06-D3(BJ)": 0.42, "rev-vdW-DF2": 0.38, "RPBE": 0.28}, {"member": "bare α-Al₂O₃(0001)", "r²SCAN+rVV10": 0.3, "HSE06-D3(BJ)": 0.3, "rev-vdW-DF2": 0.26, "RPBE": 0.11}, {"member": "bare α-quartz SiO₂(0001), closed by siloxane bridges", "note": "Its own record lists a doubt.", "r²SCAN+rVV10": 3.89, "HSE06-D3(BJ)": 3.89, "rev-vdW-DF2": 3.7, "RPBE": 4.55, "ωB97M-V on a cluster": 3.76}, {"member": "bare β-Si₃N₄(0001)", "note": "Its own record lists a doubt.", "r²SCAN+rVV10": 2.2, "HSE06-D3(BJ)": 2.37, "rev-vdW-DF2": 1.86, "RPBE": 2.05}], "agreement": {"margin": 0.03, "all methods but RPBE and ωB97M-V on a cluster": {"on_each_member's_sign": {"agree": 6, "disagree": 0}, "on_each_pair's_order": {"agree": 15, "disagree": 0}}, "all methods": {"on_each_member's_sign": {"agree": 6, "disagree": 0}, "on_each_pair's_order": {"agree": 14, "disagree": 1}}, "HSE06-D3(BJ) against r²SCAN+rVV10": {"on_each_member's_sign": {"agree": 6, "disagree": 0}, "on_each_pair's_order": {"agree": 15, "disagree": 0}, "mean_difference": 0.0383, "mean_absolute_difference_as_percent_of_the_mean_size": 2.8, "mean_absolute_difference_in_changes_between_members_as_percent_of_their_mean_size": 3.8}, "rev-vdW-DF2 against r²SCAN+rVV10": {"on_each_member's_sign": {"agree": 6, "disagree": 0}, "on_each_pair's_order": {"agree": 15, "disagree": 0}, "mean_difference": -0.123, "mean_absolute_difference_as_percent_of_the_mean_size": 9.0, "mean_absolute_difference_in_changes_between_members_as_percent_of_their_mean_size": 9.2}, "RPBE against r²SCAN+rVV10": {"on_each_member's_sign": {"agree": 6, "disagree": 0}, "on_each_pair's_order": {"agree": 14, "disagree": 1}, "mean_difference": -0.0733, "mean_absolute_difference_as_percent_of_the_mean_size": 21.4, "mean_absolute_difference_in_changes_between_members_as_percent_of_their_mean_size": 29.4}}}, {"quantity": "the largest rise on the whole way from the reactants to the products, any desorption included, in eV", "methods_and_checks": [{"for": ["bare Si(100), with buckled dimers (p(2×2))", "bare amorphous InGaZnO₄", "bare anatase TiO₂(101)", "bare wurtzite ZnO(10-10)", "bare α-Al₂O₃(0001)", "bare β-Si₃N₄(0001)"], "about": "Plane-wave PAW DFT on slabs in VASP 6.6.1, with no zero-point terms. A learned potential proposed the structures, r²SCAN+rVV10 converged them, and any other method is a single point on those. This sort of step missed our check against measurements. Against 2 measured activation energies of water's and methanol's sticking on Si(001), with zero-point terms added, r²SCAN+rVV10 was off by 0.45 eV on average (123% of their mean size), and too low in each. On the same structures the error was 0.27 eV (74%) in HSE06-D3(BJ), 0.33 eV (92%) in rev-vdW-DF2, 0.15 eV (40%) in RPBE. An apparent activation energy of sticking is only a rough measure of the saddle's energy from the gas. No precursor was checked. These checks, and any counts of repeated searches, are from calculations in our DFT code, another code. On our DFT code's structures for 81 cases, VASP's barriers and energies differed from that code's by a mean 0.016 eV in r²SCAN+rVV10 (1.4% of their mean size), by 0.009 eV or less in HSE06-D3(BJ) and RPBE (under 1%), and by 0.031 eV in rev-vdW-DF2 (3%). In the 38 quickest of 64 cases that were repeated whole, r²SCAN+rVV10's values differed by a median 0.013 eV (1%). But three of those searches ended with another path or site, and had values up to fourfold, or 1.5 eV, apart. RPBE has no dispersion term, so can put a state that dispersion binds, as it does a large adsorbed molecule, far too high. The methods' agreement is therefore also counted without it."}, {"for": ["bare α-quartz SiO₂(0001), closed by siloxane bridges"], "about": "Plane-wave PAW DFT on slabs in VASP 6.6.1, with no zero-point terms. A learned potential proposed the structures, r²SCAN+rVV10 converged them, and any other method is a single point on those. This sort of step missed our check against measurements. Against 2 measured activation energies of water's and methanol's sticking on Si(001), with zero-point terms added, r²SCAN+rVV10 was off by 0.45 eV on average (123% of their mean size), and too low in each. On the same structures the error was 0.27 eV (74%) in HSE06-D3(BJ), 0.33 eV (92%) in rev-vdW-DF2, 0.15 eV (40%) in RPBE. An apparent activation energy of sticking is only a rough measure of the saddle's energy from the gas. No precursor was checked. These checks, and any counts of repeated searches, are from calculations in our DFT code, another code. On our DFT code's structures for 81 cases, VASP's barriers and energies differed from that code's by a mean 0.016 eV in r²SCAN+rVV10 (1.4% of their mean size), by 0.009 eV or less in HSE06-D3(BJ) and RPBE (under 1%), and by 0.031 eV in rev-vdW-DF2 (3%). In the 38 quickest of 64 cases that were repeated whole, r²SCAN+rVV10's values differed by a median 0.013 eV (1%). But three of those searches ended with another path or site, and had values up to fourfold, or 1.5 eV, apart. RPBE has no dispersion term, so can put a state that dispersion binds, as it does a large adsorbed molecule, far too high. The methods' agreement is therefore also counted without it. A value “on a cluster” is a hybrid's on the slab, corrected to the named method on a cluster that is cut from it, and so isn't independent of that hybrid's."}], "members": [{"member": "bare Si(100), with buckled dimers (p(2×2))", "note": "Only a later part of the step has a saddle."}, {"member": "bare amorphous InGaZnO₄", "note": "It lies at whichever site of one amorphous patch its own search chose, so a difference from another member can be that of their sites.", "r²SCAN+rVV10": 0.44, "HSE06-D3(BJ)": 0.46, "rev-vdW-DF2": 0.42, "RPBE": 0.43}, {"member": "bare anatase TiO₂(101)", "note": "Its own record lists a doubt.", "r²SCAN+rVV10": 0.99, "HSE06-D3(BJ)": 1.01, "rev-vdW-DF2": 0.86, "RPBE": 0.36}, {"member": "bare wurtzite ZnO(10-10)", "r²SCAN+rVV10": 0.4, "HSE06-D3(BJ)": 0.42, "rev-vdW-DF2": 0.38, "RPBE": 0.28}, {"member": "bare α-Al₂O₃(0001)", "r²SCAN+rVV10": 0.3, "HSE06-D3(BJ)": 0.3, "rev-vdW-DF2": 0.26, "RPBE": 0.11}, {"member": "bare α-quartz SiO₂(0001), closed by siloxane bridges", "note": "Its own record lists a doubt.", "r²SCAN+rVV10": 3.89, "HSE06-D3(BJ)": 3.89, "rev-vdW-DF2": 3.71, "RPBE": 4.85, "ωB97M-V on a cluster": 3.76}, {"member": "bare β-Si₃N₄(0001)", "note": "Its own record lists a doubt.", "r²SCAN+rVV10": 2.2, "HSE06-D3(BJ)": 2.37, "rev-vdW-DF2": 1.86, "RPBE": 2.05}], "agreement": {"margin": 0.03, "all methods but RPBE and ωB97M-V on a cluster": {"on_each_member's_sign": {"agree": 6, "disagree": 0}, "on_each_pair's_order": {"agree": 15, "disagree": 0}}, "all methods": {"on_each_member's_sign": {"agree": 6, "disagree": 0}, "on_each_pair's_order": {"agree": 14, "disagree": 1}}, "HSE06-D3(BJ) against r²SCAN+rVV10": {"on_each_member's_sign": {"agree": 6, "disagree": 0}, "on_each_pair's_order": {"agree": 15, "disagree": 0}, "mean_difference": 0.0383, "mean_absolute_difference_as_percent_of_the_mean_size": 2.8, "mean_absolute_difference_in_changes_between_members_as_percent_of_their_mean_size": 3.8}, "rev-vdW-DF2 against r²SCAN+rVV10": {"on_each_member's_sign": {"agree": 6, "disagree": 0}, "on_each_pair's_order": {"agree": 15, "disagree": 0}, "mean_difference": -0.122, "mean_absolute_difference_as_percent_of_the_mean_size": 8.9, "mean_absolute_difference_in_changes_between_members_as_percent_of_their_mean_size": 9.1}, "RPBE against r²SCAN+rVV10": {"on_each_member's_sign": {"agree": 6, "disagree": 0}, "on_each_pair's_order": {"agree": 14, "disagree": 1}, "mean_difference": -0.0233, "mean_absolute_difference_as_percent_of_the_mean_size": 25.1, "mean_absolute_difference_in_changes_between_members_as_percent_of_their_mean_size": 35.6}}}, {"quantity": "the saddle's energy from the gas, in eV", "methods_and_checks": [{"for": ["bare Si(100), with buckled dimers (p(2×2))", "bare amorphous InGaZnO₄", "bare anatase TiO₂(101)", "bare wurtzite ZnO(10-10)", "bare α-Al₂O₃(0001)", "bare β-Si₃N₄(0001)"], "about": "Plane-wave PAW DFT on slabs in VASP 6.6.1, with no zero-point terms. A learned potential proposed the structures, r²SCAN+rVV10 converged them, and any other method is a single point on those. This sort of step missed our check against measurements. Against 2 measured activation energies of water's and methanol's sticking on Si(001), with zero-point terms added, r²SCAN+rVV10 was off by 0.45 eV on average (123% of their mean size), and too low in each. On the same structures the error was 0.27 eV (74%) in HSE06-D3(BJ), 0.33 eV (92%) in rev-vdW-DF2, 0.15 eV (40%) in RPBE. An apparent activation energy of sticking is only a rough measure of the saddle's energy from the gas. No precursor was checked. These checks, and any counts of repeated searches, are from calculations in our DFT code, another code. On our DFT code's structures for 81 cases, VASP's barriers and energies differed from that code's by a mean 0.016 eV in r²SCAN+rVV10 (1.4% of their mean size), by 0.009 eV or less in HSE06-D3(BJ) and RPBE (under 1%), and by 0.031 eV in rev-vdW-DF2 (3%). In the 38 quickest of 64 cases that were repeated whole, r²SCAN+rVV10's values differed by a median 0.013 eV (1%). But three of those searches ended with another path or site, and had values up to fourfold, or 1.5 eV, apart. RPBE has no dispersion term, so can put a state that dispersion binds, as it does a large adsorbed molecule, far too high. The methods' agreement is therefore also counted without it."}, {"for": ["bare α-quartz SiO₂(0001), closed by siloxane bridges"], "about": "Plane-wave PAW DFT on slabs in VASP 6.6.1, with no zero-point terms. A learned potential proposed the structures, r²SCAN+rVV10 converged them, and any other method is a single point on those. This sort of step missed our check against measurements. Against 2 measured activation energies of water's and methanol's sticking on Si(001), with zero-point terms added, r²SCAN+rVV10 was off by 0.45 eV on average (123% of their mean size), and too low in each. On the same structures the error was 0.27 eV (74%) in HSE06-D3(BJ), 0.33 eV (92%) in rev-vdW-DF2, 0.15 eV (40%) in RPBE. An apparent activation energy of sticking is only a rough measure of the saddle's energy from the gas. No precursor was checked. These checks, and any counts of repeated searches, are from calculations in our DFT code, another code. On our DFT code's structures for 81 cases, VASP's barriers and energies differed from that code's by a mean 0.016 eV in r²SCAN+rVV10 (1.4% of their mean size), by 0.009 eV or less in HSE06-D3(BJ) and RPBE (under 1%), and by 0.031 eV in rev-vdW-DF2 (3%). In the 38 quickest of 64 cases that were repeated whole, r²SCAN+rVV10's values differed by a median 0.013 eV (1%). But three of those searches ended with another path or site, and had values up to fourfold, or 1.5 eV, apart. RPBE has no dispersion term, so can put a state that dispersion binds, as it does a large adsorbed molecule, far too high. The methods' agreement is therefore also counted without it. A value “on a cluster” is a hybrid's on the slab, corrected to the named method on a cluster that is cut from it, and so isn't independent of that hybrid's."}], "members": [{"member": "bare Si(100), with buckled dimers (p(2×2))", "note": "Only a later part of the step has a saddle."}, {"member": "bare amorphous InGaZnO₄", "note": "It lies at whichever site of one amorphous patch its own search chose, so a difference from another member can be that of their sites.", "r²SCAN+rVV10": -3.35, "HSE06-D3(BJ)": -3.4, "rev-vdW-DF2": -2.81, "RPBE": -1.09}, {"member": "bare anatase TiO₂(101)", "note": "Its own record lists a doubt.", "r²SCAN+rVV10": -1.68, "HSE06-D3(BJ)": -1.91, "rev-vdW-DF2": -1.36, "RPBE": 0.14}, {"member": "bare wurtzite ZnO(10-10)", "r²SCAN+rVV10": -3.77, "HSE06-D3(BJ)": -3.94, "rev-vdW-DF2": -3.23, "RPBE": -1.72}, {"member": "bare α-Al₂O₃(0001)", "r²SCAN+rVV10": -4.13, "HSE06-D3(BJ)": -4.37, "rev-vdW-DF2": -3.82, "RPBE": -2.37}, {"member": "bare α-quartz SiO₂(0001), closed by siloxane bridges", "note": "Its own record lists a doubt.", "r²SCAN+rVV10": 3.48, "HSE06-D3(BJ)": 3.32, "rev-vdW-DF2": 3.33, "RPBE": 4.8, "ωB97M-V on a cluster": 3.24}, {"member": "bare β-Si₃N₄(0001)", "note": "Its own record lists a doubt.", "r²SCAN+rVV10": -3.76, "HSE06-D3(BJ)": -4.12, "rev-vdW-DF2": -3.65, "RPBE": -1.39}], "agreement": {"margin": 0.03, "all methods but RPBE and ωB97M-V on a cluster": {"on_each_member's_sign": {"agree": 6, "disagree": 0}, "on_each_pair's_order": {"agree": 14, "disagree": 0, "too_close_to_tell": 1}}, "all methods": {"on_each_member's_sign": {"agree": 5, "disagree": 1}, "on_each_pair's_order": {"agree": 14, "disagree": 1}}, "HSE06-D3(BJ) against r²SCAN+rVV10": {"on_each_member's_sign": {"agree": 6, "disagree": 0}, "on_each_pair's_order": {"agree": 14, "disagree": 0, "too_close_to_tell": 1}, "mean_difference": -0.202, "mean_absolute_difference_as_percent_of_the_mean_size": 6.0, "mean_absolute_difference_in_changes_between_members_as_percent_of_their_mean_size": 4.1}, "rev-vdW-DF2 against r²SCAN+rVV10": {"on_each_member's_sign": {"agree": 6, "disagree": 0}, "on_each_pair's_order": {"agree": 14, "disagree": 0, "too_close_to_tell": 1}, "mean_difference": 0.278, "mean_absolute_difference_as_percent_of_the_mean_size": 9.8, "mean_absolute_difference_in_changes_between_members_as_percent_of_their_mean_size": 10.6}, "RPBE against r²SCAN+rVV10": {"on_each_member's_sign": {"agree": 5, "disagree": 1}, "on_each_pair's_order": {"agree": 14, "disagree": 0, "too_close_to_tell": 1}, "mean_difference": 1.93, "mean_absolute_difference_as_percent_of_the_mean_size": 57.4, "mean_absolute_difference_in_changes_between_members_as_percent_of_their_mean_size": 15.6}}}, {"quantity": "the adsorption energy, in eV", "methods_and_checks": [{"for": ["bare Si(100), with buckled dimers (p(2×2))", "bare amorphous InGaZnO₄", "bare anatase TiO₂(101)", "bare wurtzite ZnO(10-10)", "bare α-Al₂O₃(0001)", "bare β-Si₃N₄(0001)"], "about": "Plane-wave PAW DFT on slabs in VASP 6.6.1, with no zero-point terms. A learned potential proposed the structures, r²SCAN+rVV10 converged them, and any other method is a single point on those. This sort of step missed our check against measurements. Against 2 measured activation energies of water's and methanol's sticking on Si(001), with zero-point terms added, r²SCAN+rVV10 was off by 0.45 eV on average (123% of their mean size), and too low in each. On the same structures the error was 0.27 eV (74%) in HSE06-D3(BJ), 0.33 eV (92%) in rev-vdW-DF2, 0.15 eV (40%) in RPBE. An apparent activation energy of sticking is only a rough measure of the saddle's energy from the gas. No precursor was checked. These checks, and any counts of repeated searches, are from calculations in our DFT code, another code. On our DFT code's structures for 81 cases, VASP's barriers and energies differed from that code's by a mean 0.016 eV in r²SCAN+rVV10 (1.4% of their mean size), by 0.009 eV or less in HSE06-D3(BJ) and RPBE (under 1%), and by 0.031 eV in rev-vdW-DF2 (3%). In the 38 quickest of 64 cases that were repeated whole, r²SCAN+rVV10's values differed by a median 0.013 eV (1%). But three of those searches ended with another path or site, and had values up to fourfold, or 1.5 eV, apart. RPBE has no dispersion term, so can put a state that dispersion binds, as it does a large adsorbed molecule, far too high. The methods' agreement is therefore also counted without it."}, {"for": ["bare α-quartz SiO₂(0001), closed by siloxane bridges"], "about": "Plane-wave PAW DFT on slabs in VASP 6.6.1, with no zero-point terms. A learned potential proposed the structures, r²SCAN+rVV10 converged them, and any other method is a single point on those. This sort of step missed our check against measurements. Against 2 measured activation energies of water's and methanol's sticking on Si(001), with zero-point terms added, r²SCAN+rVV10 was off by 0.45 eV on average (123% of their mean size), and too low in each. On the same structures the error was 0.27 eV (74%) in HSE06-D3(BJ), 0.33 eV (92%) in rev-vdW-DF2, 0.15 eV (40%) in RPBE. An apparent activation energy of sticking is only a rough measure of the saddle's energy from the gas. No precursor was checked. These checks, and any counts of repeated searches, are from calculations in our DFT code, another code. On our DFT code's structures for 81 cases, VASP's barriers and energies differed from that code's by a mean 0.016 eV in r²SCAN+rVV10 (1.4% of their mean size), by 0.009 eV or less in HSE06-D3(BJ) and RPBE (under 1%), and by 0.031 eV in rev-vdW-DF2 (3%). In the 38 quickest of 64 cases that were repeated whole, r²SCAN+rVV10's values differed by a median 0.013 eV (1%). But three of those searches ended with another path or site, and had values up to fourfold, or 1.5 eV, apart. RPBE has no dispersion term, so can put a state that dispersion binds, as it does a large adsorbed molecule, far too high. The methods' agreement is therefore also counted without it. A value “on a cluster” is a hybrid's on the slab, corrected to the named method on a cluster that is cut from it, and so isn't independent of that hybrid's."}], "members": [{"member": "bare Si(100), with buckled dimers (p(2×2))", "note": "Its own record lists a doubt. Its path starts with one bond already parted, for which no saddle was located.", "r²SCAN+rVV10": -1.76, "HSE06-D3(BJ)": -1.9, "rev-vdW-DF2": -1.57, "RPBE": -0.46}, {"member": "bare amorphous InGaZnO₄", "note": "It lies at whichever site of one amorphous patch its own search chose, so a difference from another member can be that of their sites.", "r²SCAN+rVV10": -3.79, "HSE06-D3(BJ)": -3.86, "rev-vdW-DF2": -3.23, "RPBE": -1.52}, {"member": "bare anatase TiO₂(101)", "note": "Its own record lists a doubt.", "r²SCAN+rVV10": -2.67, "HSE06-D3(BJ)": -2.93, "rev-vdW-DF2": -2.22, "RPBE": -0.22}, {"member": "bare wurtzite ZnO(10-10)", "r²SCAN+rVV10": -4.16, "HSE06-D3(BJ)": -4.35, "rev-vdW-DF2": -3.61, "RPBE": -2.0}, {"member": "bare α-Al₂O₃(0001)", "r²SCAN+rVV10": -4.44, "HSE06-D3(BJ)": -4.67, "rev-vdW-DF2": -4.09, "RPBE": -2.48}, {"member": "bare α-quartz SiO₂(0001), closed by siloxane bridges", "note": "Its own record lists a doubt.", "r²SCAN+rVV10": -0.41, "HSE06-D3(BJ)": -0.57, "rev-vdW-DF2": -0.37, "RPBE": 0.25, "ωB97M-V on a cluster": -0.52}, {"member": "bare β-Si₃N₄(0001)", "note": "Its own record lists a doubt.", "r²SCAN+rVV10": -5.96, "HSE06-D3(BJ)": -6.5, "rev-vdW-DF2": -5.51, "RPBE": -3.44}], "agreement": {"margin": 0.03, "all methods but RPBE and ωB97M-V on a cluster": {"on_each_member's_sign": {"agree": 7, "disagree": 0}, "on_each_pair's_order": {"agree": 21, "disagree": 0}}, "all methods": {"on_each_member's_sign": {"agree": 6, "disagree": 1}, "on_each_pair's_order": {"agree": 20, "disagree": 1}}, "HSE06-D3(BJ) against r²SCAN+rVV10": {"on_each_member's_sign": {"agree": 7, "disagree": 0}, "on_each_pair's_order": {"agree": 21, "disagree": 0}, "mean_difference": -0.227, "mean_absolute_difference_as_percent_of_the_mean_size": 6.9, "mean_absolute_difference_in_changes_between_members_as_percent_of_their_mean_size": 7.3}, "rev-vdW-DF2 against r²SCAN+rVV10": {"on_each_member's_sign": {"agree": 7, "disagree": 0}, "on_each_pair's_order": {"agree": 21, "disagree": 0}, "mean_difference": 0.37, "mean_absolute_difference_as_percent_of_the_mean_size": 11.2, "mean_absolute_difference_in_changes_between_members_as_percent_of_their_mean_size": 10.1}, "RPBE against r²SCAN+rVV10": {"on_each_member's_sign": {"agree": 6, "disagree": 1}, "on_each_pair's_order": {"agree": 20, "disagree": 1}, "mean_difference": 1.9, "mean_absolute_difference_as_percent_of_the_mean_size": 57.4, "mean_absolute_difference_in_changes_between_members_as_percent_of_their_mean_size": 34.9}}}, {"quantity": "the reaction energy, in eV", "methods_and_checks": [{"for": ["bare Si(100), with buckled dimers (p(2×2))", "bare amorphous InGaZnO₄", "bare anatase TiO₂(101)", "bare wurtzite ZnO(10-10)", "bare α-Al₂O₃(0001)", "bare β-Si₃N₄(0001)"], "about": "Plane-wave PAW DFT on slabs in VASP 6.6.1, with no zero-point terms. A learned potential proposed the structures, r²SCAN+rVV10 converged them, and any other method is a single point on those. This sort of step missed our check against measurements. Against 2 measured activation energies of water's and methanol's sticking on Si(001), with zero-point terms added, r²SCAN+rVV10 was off by 0.45 eV on average (123% of their mean size), and too low in each. On the same structures the error was 0.27 eV (74%) in HSE06-D3(BJ), 0.33 eV (92%) in rev-vdW-DF2, 0.15 eV (40%) in RPBE. An apparent activation energy of sticking is only a rough measure of the saddle's energy from the gas. No precursor was checked. These checks, and any counts of repeated searches, are from calculations in our DFT code, another code. On our DFT code's structures for 81 cases, VASP's barriers and energies differed from that code's by a mean 0.016 eV in r²SCAN+rVV10 (1.4% of their mean size), by 0.009 eV or less in HSE06-D3(BJ) and RPBE (under 1%), and by 0.031 eV in rev-vdW-DF2 (3%). In the 38 quickest of 64 cases that were repeated whole, r²SCAN+rVV10's values differed by a median 0.013 eV (1%). But three of those searches ended with another path or site, and had values up to fourfold, or 1.5 eV, apart. RPBE has no dispersion term, so can put a state that dispersion binds, as it does a large adsorbed molecule, far too high. The methods' agreement is therefore also counted without it."}, {"for": ["bare α-quartz SiO₂(0001), closed by siloxane bridges"], "about": "Plane-wave PAW DFT on slabs in VASP 6.6.1, with no zero-point terms. A learned potential proposed the structures, r²SCAN+rVV10 converged them, and any other method is a single point on those. This sort of step missed our check against measurements. Against 2 measured activation energies of water's and methanol's sticking on Si(001), with zero-point terms added, r²SCAN+rVV10 was off by 0.45 eV on average (123% of their mean size), and too low in each. On the same structures the error was 0.27 eV (74%) in HSE06-D3(BJ), 0.33 eV (92%) in rev-vdW-DF2, 0.15 eV (40%) in RPBE. An apparent activation energy of sticking is only a rough measure of the saddle's energy from the gas. No precursor was checked. These checks, and any counts of repeated searches, are from calculations in our DFT code, another code. On our DFT code's structures for 81 cases, VASP's barriers and energies differed from that code's by a mean 0.016 eV in r²SCAN+rVV10 (1.4% of their mean size), by 0.009 eV or less in HSE06-D3(BJ) and RPBE (under 1%), and by 0.031 eV in rev-vdW-DF2 (3%). In the 38 quickest of 64 cases that were repeated whole, r²SCAN+rVV10's values differed by a median 0.013 eV (1%). But three of those searches ended with another path or site, and had values up to fourfold, or 1.5 eV, apart. RPBE has no dispersion term, so can put a state that dispersion binds, as it does a large adsorbed molecule, far too high. The methods' agreement is therefore also counted without it. A value “on a cluster” is a hybrid's on the slab, corrected to the named method on a cluster that is cut from it, and so isn't independent of that hybrid's."}], "members": [{"member": "bare Si(100), with buckled dimers (p(2×2))", "note": "Its own record lists a doubt.", "r²SCAN+rVV10": -2.39, "HSE06-D3(BJ)": -2.56, "rev-vdW-DF2": -2.15, "RPBE": -1.0}, {"member": "bare amorphous InGaZnO₄", "note": "It lies at whichever site of one amorphous patch its own search chose, so a difference from another member can be that of their sites.", "r²SCAN+rVV10": -3.78, "HSE06-D3(BJ)": -4.03, "rev-vdW-DF2": -3.3, "RPBE": -2.05}, {"member": "bare anatase TiO₂(101)", "note": "Its own record lists a doubt. In RPBE another of its products lies lower.", "r²SCAN+rVV10": -2.15, "HSE06-D3(BJ)": -2.39, "rev-vdW-DF2": -1.75, "RPBE": 0.09}, {"member": "bare wurtzite ZnO(10-10)", "r²SCAN+rVV10": -3.84, "HSE06-D3(BJ)": -4.01, "rev-vdW-DF2": -3.32, "RPBE": -1.85}, {"member": "bare α-Al₂O₃(0001)", "r²SCAN+rVV10": -4.55, "HSE06-D3(BJ)": -4.85, "rev-vdW-DF2": -4.2, "RPBE": -2.81}, {"member": "bare α-quartz SiO₂(0001), closed by siloxane bridges", "note": "Its value was withheld."}, {"member": "bare β-Si₃N₄(0001)", "note": "Its own record lists a doubt.", "r²SCAN+rVV10": -6.31, "HSE06-D3(BJ)": -6.91, "rev-vdW-DF2": -5.85, "RPBE": -3.7}], "agreement": {"margin": 0.03, "all methods but RPBE": {"on_each_member's_sign": {"agree": 6, "disagree": 0}, "on_each_pair's_order": {"agree": 14, "disagree": 0, "too_close_to_tell": 1}}, "all methods": {"on_each_member's_sign": {"agree": 5, "disagree": 1}, "on_each_pair's_order": {"agree": 14, "disagree": 1}}, "HSE06-D3(BJ) against r²SCAN+rVV10": {"on_each_member's_sign": {"agree": 6, "disagree": 0}, "on_each_pair's_order": {"agree": 14, "disagree": 0, "too_close_to_tell": 1}, "mean_difference": -0.288, "mean_absolute_difference_as_percent_of_the_mean_size": 7.5, "mean_absolute_difference_in_changes_between_members_as_percent_of_their_mean_size": 9.3}, "rev-vdW-DF2 against r²SCAN+rVV10": {"on_each_member's_sign": {"agree": 6, "disagree": 0}, "on_each_pair's_order": {"agree": 14, "disagree": 0, "too_close_to_tell": 1}, "mean_difference": 0.408, "mean_absolute_difference_as_percent_of_the_mean_size": 10.6, "mean_absolute_difference_in_changes_between_members_as_percent_of_their_mean_size": 6.8}, "RPBE against r²SCAN+rVV10": {"on_each_member's_sign": {"agree": 5, "disagree": 1}, "on_each_pair's_order": {"agree": 14, "disagree": 1}, "mean_difference": 1.95, "mean_absolute_difference_as_percent_of_the_mean_size": 50.8, "mean_absolute_difference_in_changes_between_members_as_percent_of_their_mean_size": 28.8}}}]}